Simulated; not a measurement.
{"formula": "YAu2Sn2", "space_group": "P2_1/m", "property": "electric field gradients and quadrupole couplings", "method": {"name": "r²SCAN", "program": "dft", "known_error": "These runs use's own PAW data, which differ from the ground state's."}, "notes": ["The gradients are for atoms at rest. Vzz is the tensor's principal value of largest size. A coupling is the size of eQVzz/h, for the isotope's tabulated quadrupole moment Q (Stone, IAEA, INDC(NDS)-0833, 2021). A site's number counts its element's sites in the structure's order.", "Spin–orbit coupling is left out, which can move the gradients at and beside Au and Sn. In our tests it moved some heavy elements' by next to nothing, and Bi's in Bi₂Se₃ by over half."], "caution": "Some of these results are doubtful; see the notes after them.", "values": {"sites": {"Y": {"Vzz_1e21_V_per_m2": 4.47, "asymmetry": 0.53}, "Au1": {"Vzz_1e21_V_per_m2": 13.3, "asymmetry": 0.28, "Vzz_axis": "at 83° to its shortest bond (to Sn)", "isotope": "197Au", "quadrupole_coupling_size_MHz": 177, "highest_NQR_line_MHz": 89.4}, "Au2": {"Vzz_1e21_V_per_m2": 16.5, "asymmetry": 0.89, "Vzz_axis": "at 83° to its shortest bond (to Sn)", "isotope": "197Au", "quadrupole_coupling_size_MHz": 218, "highest_NQR_line_MHz": 123}, "Sn1": {"Vzz_1e21_V_per_m2": -7.13, "asymmetry": 0.38}, "Sn2": {"Vzz_1e21_V_per_m2": 12.3, "asymmetry": 0.03}}}, "structure": {"cell": {"a": 4.668, "b": 4.618, "c": 11.551, "beta": 103.17}, "sites": [["Y", "2e", 0.1544, 0.25, 0.3138], ["Au", "2e", 0.7208, 0.25, 0.4883], ["Au", "2e", 0.7922, 0.25, 0.8445], ["Sn", "2e", 0.2908, 0.25, 0.0218], ["Sn", "2e", 0.3134, 0.25, 0.653]], "relaxed_in": "r²SCAN", "starting_structure": "a calculated one from the Alexandria database"}, "ground_state": {"method": "r²SCAN", "program": "dft", "energy_above_hull_meV_per_atom": 113, "magnetic_order": "none"}, "notes_on_the_results": {"notes": ["By Löwdin's projections in the DFT code, Au1's d orbitals hold 9.64 electrons, and dxy + dx²−y² − (dxz + dyz)/2 − dz² is −0.01, with z along the axis of Vzz; Au2's d orbitals hold 9.61 electrons, and dxy + dx²−y² − (dxz + dyz)/2 − dz² is −0.08, with z along the axis of Vzz. These counts move charge from anions to cations, so they compare only between sites with like neighbours, and to about 0.03 electron. A positive imbalance makes Vzz more positive, but uneven p orbitals, which aren't counted, often outweigh it.", "The gradient at Au1 and Au2 is less sure than the known error says. Those of linear gold(I) were 11 to 38% too small, and those of square-planar gold(III) up to 1.9 mm/s off, most of all where the measured one is near zero.", "At Y, Sn1 and Sn2, a coarser mesh of k-points may change the gradient by up to a quarter, or by 0.04 × 10²¹ V/m² where it is small.", "Where the asymmetry is near 1, Vzz's sign and axis say little."]}, "run_times": {"this_property": ["r²SCAN single point with electric field gradients (10 atoms, 1,620 k-points): 48 s on 16 vCPUs (Intel Xeon).", "r²SCAN single point with electric field gradients on a coarser k-mesh as a check (10 atoms, 840 k-points): 1.9 min on 4 vCPUs (Intel Xeon).", "r²SCAN single point (10 atoms, 396 k-points): 26 s on 16 vCPUs (Intel Xeon).", "Together these used 28 vCPU-minutes."]}}